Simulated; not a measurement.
{"formula": "BiTeO4F", "space_group": "C2/m", "property": "effective masses", "method": {"name": "r²SCAN without spin–orbit coupling or phonons, as the bare bands' conductivity masses, averaged over each edge's carriers at 300 K", "program": "The DFT code and BoltzTraP2 26.3.1", "known_error": "Without spin–orbit coupling, masses in compounds of Tl, Pb, Bi, Po or At can be far off, and in our tests on two lead chalcogenides were about four times the measured ones or more."}, "notes": ["A carrier's mass is the harmonic mean over directions.", "The distance to the next band is the least at one k-point, among the states within 0.1 eV of the edge.", "Spin–orbit coupling on its heavy atoms can change the masses markedly.", "Coordinates of k are in the reciprocal axes of the conventional cell.", "The remaining notes are on the crystal's structure and ground state.", "With spin–orbit coupling a gap in r²SCAN is usually too narrow, so it needn't be nearer the real one than the gap without."], "values": {"electron_mass_mₑ": 0.84, "electron_masses_by_direction_mₑ": {"along b": 0.54, "at 6° from c": 0.74, "at 6° from the normal to the bc plane": 2.8}, "electron_density_of_states_mass_mₑ": 1.8, "effective_density_of_conduction_states_at_300_K_per_cm3": 6.1e+19, "conduction_bottom_at": "near k = (0.02, 0.5, −0.5)", "distance_to_the_next_conduction_band_eV": 0.19, "hole_mass_mₑ": 1.1, "hole_masses_by_direction_mₑ": {"along b": 0.51, "at 2° from the normal to the bc plane": 1.7, "at 2° from c": 7.7}, "hole_density_of_states_mass_mₑ": 3.3, "effective_density_of_valence_states_at_300_K_per_cm3": 1.5e+20, "valence_top_at": "near k = (0.02, 0.5, −0.5)", "distance_to_the_next_valence_band_eV": 0.18}, "structure": {"cell": {"a": 9.622, "b": 7.41, "c": 7.114, "beta": 106.3}, "sites": [["Bi", "4i", 0.2, 0, 0.1308], ["Te", "4i", 0.3516, 0, 0.7062], ["O", "4i", 0.2223, 0, 0.4648], ["O", "4i", 0.4599, 0, 0.2865], ["O", "8j", 0.1889, 0.3136, 0.1485], ["F", "4i", 0.0209, 0, 0.8316]], "relaxed_in": "r²SCAN", "starting_structure": "a calculated one from the Alexandria database"}, "ground_state": {"method": "r²SCAN", "program": "dft", "energy_above_hull_meV_per_atom": 138, "magnetic_order": "none"}, "notes_on_the_results": {"notes": ["The remaining notes are on the crystal's structure and ground state.", "Without spin–orbit coupling, a wide gap in r²SCAN of an oxide of Bi is typically within about 10% of the measured edge of absorption."]}, "run_times": {"this_property": ["r²SCAN single point with band energies, 5 runs (14 atoms, 45 k-points): from 8 s (bands at 70 k-points) to 16 s (bands at 274 k-points) on 16 vCPUs (AMD EPYC), summing to 63 s.", "r²SCAN single point with band energies (14 atoms, 45 k-points, bands at 2 k-points): 7 s on 4 vCPUs (AMD EPYC).", "BoltzTraP2, band interpolation and Boltzmann transport (14 atoms, 4 bands, 566 irreducible k-points): 8 s on 4 vCPUs (AMD EPYC).", "Together these used 18 vCPU-minutes."]}}